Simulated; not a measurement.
{"formula": "ZrNiAs", "space_group": "P6_3/mmc", "property": "Bader charges", "method": {"name": "r²SCAN, with Bader's analysis of the density", "program": "our DFT code", "known_error": "In our tests on over 100 crystals, our DFT code's and VASP's mean charges of an element differed by 0.01 e in the median, and by about 0.3 e at most, in perchlorates, where our DFT code's match a calculation with all the electrons."}, "notes": ["A Bader charge is not an oxidation state: in a salt it's usually smaller, and in an alloy it also counts how the atoms share the space.", "Our own script averages the atoms' charges, and gives any maximum of the density on a bond between two like atoms of a non-metal or metalloid to those atoms.", "Electrons between the atoms, as in an electride, count as an atom's unless the density has a maximum there."], "values": {"mean_charges_e": {"Zr": 1.67, "Ni": -0.61, "As": -1.06}, "mean_basin_volumes_Å3": {"Zr": 14.2, "Ni": 14.2, "As": 19.5}}, "structure": {"cell": {"a": 3.876, "c": 7.37}, "sites": [["Zr", "2a", 0, 0, 0], ["Ni", "2c", "1/3", "2/3", 0.25], ["As", "2d", "1/3", "2/3", 0.75]], "relaxed_in": "r²SCAN", "starting_structure": "a calculated one from the Alexandria database"}, "ground_state": {"method": "r²SCAN", "program": "our DFT code", "energy_above_hull_meV_per_atom": 1, "magnetic_order": "none"}, "run_times": {"this_property": ["Our DFT code, r²SCAN single point with Bader charges (6 atoms, 1,183 k-points): 28 s on 4 vCPUs (Intel Xeon)."]}}